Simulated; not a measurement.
{"formula": "Zr2InN0.75C0.25", "space_group": "P6_3/mmc", "property": "random alloy", "of": {"alloy": "Zr2InN1-xCx", "x": 0.25}, "method": {"name": "r²SCAN on a special quasirandom cell of 64 atoms, at 0 K and without the entropy of mixing", "program": "The DFT code, and icet 4.0 for the arrangement", "known_error": "We have no test on such alloys, and in our tests on eight alloys of two metals, the mixing energy missed the measured or fitted one by 17 meV per atom on average, and by 48 in Cu–Au."}, "notes": ["Neither end member was found to have moments, and the cell was calculated without spin.", "The cell holds only 4 C atoms, so it is a rough stand-in for a random alloy.", "The distances are means over each shared site's 6 nearest atoms."], "values": {"mixing_energy_meV_per_atom": -10.6, "interaction_parameter_eV_per_shared_site": -0.226, "formation_energy_eV_per_atom": -1.136, "density_g_per_cm3": 7.29, "volume_Å3_per_atom": 17.69, "volume_above_vegards_law_percent": -0.1, "mean_nearest_neighbour_distances_Å": {"Zr–N": 2.28, "Zr–C": 2.29}}, "structure": {"cell": {"a": 3.313, "c": 14.884}, "sites": [["Zr", "4f", "1/3", "2/3", 0.5835], ["In", "2c", "1/3", "2/3", 0.25], [{"N": 0.75, "C": 0.25}, "2a", 0, 0, 0]], "relaxed_in": "r²SCAN", "starting_structure": "one between the relaxed Zr2InN and Zr2InC, both begun in the structure of Zr2InN, which is a calculated one from the Materials Project"}, "ground_state": {"method": "r²SCAN", "program": "dft", "energy_above_hull_meV_per_atom": 0}, "notes_on_the_results": {"notes": ["The mixing energy takes the end members on the cell's own k-points, and would be −10.7 meV per atom with them on their usual meshes. In our tests on small cells of metals, the k-points left errors of up to 4 meV per atom in the mixing energy.", "The structure is the supercell's average, in Zr2InN's symmetry, and the atoms lie up to 0.03 Å from its sites. A learned potential took the relaxation's first steps, and DFT finished it.", "The formation energy is relative to ω-Zr (lower in r²SCAN than its usual form), tetragonal In, graphite and N₂ molecules."]}, "run_times": {"this_property": ["r²SCAN single point, 5 runs (8 atoms): from 6 s (363 k-points, light settings) to 10 s (900 k-points) on 4 vCPUs (AMD EPYC), summing to 41 s.", "r²SCAN relaxation (8 atoms, 363 k-points, 6 steps): 11 s on 4 vCPUs (AMD EPYC).", "r²SCAN relaxation (8 atoms, 900 k-points, 5 steps): 8 s on 16 vCPUs (AMD EPYC).", "r²SCAN single point with band energies (8 atoms, 432 k-points, bands at 150 k-points): 12 s on 4 vCPUs (AMD EPYC).", "The learned potential PET-MAD, first guess at the structure, which DFT may not use (8 atoms): 11 s on 4 vCPUs (AMD EPYC).", "r²SCAN single point, 7 runs (8 atoms): from 11 s (98 k-points, spin-polarised) to 87 s (768 k-points) on 4 vCPUs (Intel Xeon), summing to 4.2 min.", "r²SCAN single point (64 atoms, 96 k-points): 4.7 min on 16 vCPUs (Intel Xeon).", "r²SCAN relaxation (8 atoms, 363 k-points, 5 steps): 21 s on 4 vCPUs (Intel Xeon).", "r²SCAN relaxation (64 atoms, 50 k-points, 4 steps): 3.5 min on 16 vCPUs (Intel Xeon).", "r²SCAN single point with band energies (8 atoms, 432 k-points, bands at 148 k-points): 23 s on 4 vCPUs (Intel Xeon).", "The learned potential PET-MAD, relaxations of the shaken end members, with the choice of their supercell (64 atoms): 44 s on 4 vCPUs (AMD EPYC).", "icet and the learned potential PET-MAD, search for a special quasirandom structure, and its relaxation to start DFT from (64 atoms): 30 s on 4 vCPUs (AMD EPYC).", "Together these used 2.7 vCPU-hours.", "Its runs, timed or not, include those on its pure end members."]}}